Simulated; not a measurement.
{"formula": "ZrPd", "space_group": "Cmcm", "property": "surface energy and work function", "of": {"face": "(0 1 0)", "termination": "Zr, with Pd at 0.54 Å beneath it as cut"}, "method": {"name": "r²SCAN on a slab", "program": "dft", "known_error": "In our r²SCAN tests, work functions were 0.2 eV too low on average and up to 0.7 (37 faces of 16 crystals), and five elements' mean surface energies within 21% of measurement; compounds' are untested."}, "notes": ["The surface stress is rough: in our test on one face of a metal, it went from 0.8 to 1.9 N/m with the mesh and the thickness.", "The cut breaks 27.4 Zr–Zr (3.57 Å) and 13.7 Zr–Pd (2.81 Å) bonds per nm², for the two new faces together.", "The slab is bare and stoichiometric. A learned potential (PET-OMat) chose its cut and starting positions, from which r²SCAN relaxed it. A reconstruction may have been missed, and no other thickness was tried."], "structure": {"cell": {"a": 3.369, "b": 10.413, "c": 4.338}, "sites": [["Zr", "4c", 0, 0.1408, 0.25], ["Pd", "4c", 0, 0.4109, 0.25]], "relaxed_in": "r²SCAN", "starting_structure": "a calculated one from the Materials Project", "slab": {"atoms": 12, "thickness_A": 15.6, "surface_cell": {"a": 3.37, "b": 4.34, "gamma": 90.0}}}, "values": {"surface_energy_J_per_m2": 1.62, "work_function_eV": 3.76, "tensile_surface_stress_averaged_over_directions_N_per_m": 1.6, "outer_atoms_move_out_from_slab_middle_A": {"Zr": -0.09}}, "ground_state": {"method": "r²SCAN", "program": "dft", "energy_above_hull_meV_per_atom": 0, "magnetic_order": "none"}, "run_times": {"this_property": ["The learned potential PET-OMat, first guess at the structure, which DFT may not use (4 atoms): 7 s on 4 vCPUs (Intel Xeon).", "The learned potential PET-OMat, screening and relaxations of candidate slabs, 3 runs (at most 112 atoms): from 25 s (1 face) to 1.9 min (12 faces) on 16 vCPUs, summing to 3.0 min.", "r²SCAN relaxation in a fixed cell, 3 runs (cell with vacuum): from 10 s (12 atoms, 99 k-points, 5 steps) to 32 s (20 atoms, 66 k-points, 4 steps) on 16 vCPUs (AMD EPYC), summing to 69 s.", "r²SCAN single point, 3 runs (cell with vacuum): from 14 s (12 atoms, 221 k-points) to 43 s (20 atoms, 136 k-points) on 16 vCPUs (AMD EPYC), summing to 88 s.", "r²SCAN single point, 3 runs (4 atoms): from 28 s (2,550 k-points) to 73 s (2,720 k-points) on 4 vCPUs (AMD EPYC), summing to 2.4 min.", "Together these used 99 vCPU-minutes.", "These runs were for 3 cuts of its faces together."]}}